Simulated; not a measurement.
{"property": "capture of carriers at a defect's level", "host": "α-quartz SiO₂", "formula": "SiO2", "space_group": "P3_221", "defect": "Sn on a site of Si next to an interstitial O", "symbol": "Sn_Si–O_i", "level": "(-1/-2)", "series": ["Capture at the levels of Sn_Si–O_i in α-quartz SiO₂", "Capture at the (-1/-2) level of Sn_Si in α-quartz SiO₂, alone and with a neighbouring defect", "Capture at the (-1/-2) level of O_i in α-quartz SiO₂, alone and with a neighbouring defect"], "method": "Every value is calculated by DFT, and not measured, in our plane-wave PAW DFT code. Each is under its method's name: the screened hybrid HSE06; DD-r²SCAN, which is r²SCAN with a share of 1/ε∞ = 0.417 of unscreened exact exchange; the middle-range hybrid HISS; or plain r²SCAN, whose gap is too narrow. The cell has 144 sites, on r²SCAN's lattice, with one mean-value k-point and smooth cutoffs centred on 510 eV (HSE06 and HISS) and 540 eV (DD-r²SCAN and r²SCAN). Each charge's start came from a search of many sites, shapes and spins in r²SCAN and HSE06, on an earlier build. HSE06 relaxed those starts. To find two states that a downhill path joins, one charge's structure is then given the other charge and relaxed. Each method relaxed both states at those spins, and followed each along the line through the minima, with closed shells kept unpolarised. Lower electronic states were searched for at both minima's structures, and not at the other points. The points take a looser SCF tolerance than the default, which moved a test's energy by under 0.2 meV. Where the carrier leaves its orbital on the defect, the difference of the two curves is extended as a straight line. Levels have Kumagai and Oba's correction (Phys. Rev. B 89, 195205), and count from that method's own band edges. The ions beyond the cell are added, as a second vibration that a point charge displaces, to the relaxation energies, Huang–Rhys factors, light, barriers and cross-sections. Cross-sections follow Alkauskas, Yan and Van de Walle (Phys. Rev. B 90, 075202), on each method's anharmonic curves. All take HSE06's electron–phonon coupling with the bands within 26 meV of the edge, uncorrected for the cell's charge, and a point charge's Sommerfeld factor at HSE06's harmonic mean mass. That analysis is by our own code. There is no spin–orbit coupling, dispersion term, vibrational entropy or narrowing of the gap by vibrations.", "lab_check": {"result": "This kind missed most of the marks that were set before it was compared with measurements. Only its levels passed. The figures are HSE06's, mostly for Si, Ge and GaN, and no gate oxide or silicon nitride was checked.", "levels": "Passed in HSE06 and DD-r²SCAN, and missed in the other two. 55 of 57 were found, and missed by 0.13 eV on average (10% of the gap), and by up to 0.67. DD-r²SCAN's missed by 0.13, HISS's by 0.18 and r²SCAN's by 0.28. Differences within a host missed by 0.14 eV, which is 90% of their mean size, though those over 0.2 eV had the right sign in 93% of pairs. The only three in oxides (Ga₂O₃ and ZnO) were all about 0.4 eV too shallow (34 to 71% of their depth). HSE06's gaps of GaN and AlN are 8% too narrow, and the other hybrids' 5 to 16% too wide. Oxides' gaps may be further off.", "relaxation_energies": "Missed. 20 were too large by 0.17 eV on average (53% of the measured mean), as an offset and not a factor, and the other hybrids' were larger still. In GaN about 0.07 eV of that comes from how the measured ones are defined. Changes within a host were good to 28%, and those over 0.1 eV had the right sign in 96% of pairs. Ten phonon energies were 37% too low, largely as they leave out the ions beyond the cell.", "light": "Missed. All 16 energies were too low, by 0.45 eV on average (17%; DD-r²SCAN's missed by 12% and HISS's by 11%) and by up to 1.3 in ZnO, though changes over 0.2 eV within a host all had the right sign. Ten widths in GaN were within 11% on average, but their order was unreliable.", "cross_sections": "Missed badly. 30 of 44 got a value. The 16 that release under three times their relaxation energy were off by a median factor of 10, and by up to 10⁵. The other 14 were off by a median factor of about 6,000, and by up to 10¹⁰ or more, nearly all too low, as were all 7 at attractive centres.", "barriers": "Missed. The cross-sections' own had a value for only 11, which missed by 0.02 eV on average, or as much as their size. Of the 16 classical barriers on the curves, 8 were under 0.1 eV, and the rest were 0.12 to 2.3 eV. So a high barrier or a small cross-section here doesn't show that the real capture is slow."}, "known_error": "A random sample, of 69 levels of 25 defects, was repeated in HSE06 in a cell about twice as large, at one k-point. In gaps over 2 eV the levels moved by 0.3% of the gap on average, the relaxation energies by 1.5% of their mean and the barriers by 5% of theirs. In narrower gaps those were 1.3%, 7% and 27%, the last mostly in a few cases. Cross-sections typically moved under twofold, but at worst by over 10⁵ (in Ge). By the later, fuller set of those repeats, about one in nine distances between the minima, and one in seven Huang–Rhys factors, moved by 10% or more. Searching 26 crossings in all coordinates changed their barriers by about 20% of their mean, and lowered 5 by over 0.1 eV. In a small cell, VASP's HSE06 repeated 172 sums of the two relaxation energies to 0.3% of their mean in the wider gaps, and to 0.5% in the narrower. In one more it ended in another electronic state, and was 55% higher. A barrier that rests on an extended curve is rough. Searching 61 defects again, with three times the random moves, found a lower state at 7 of their 183 stable charges (4%).", "definitions": "Q is the mass-weighted distance along the straight line from the higher charge's minimum (x = 0) to the lower's (x = 1). A charge's relaxation energy is its energy at the other's structure above its own minimum. Its phonon energy is from the cell's curvature along Q about that minimum, and its Huang–Rhys factor counts the phonons in its relaxation. A barrier on the curves is the least classical energy at which the two states meet, with the carrier at its band's edge. Tunnelling or a crossing off the line can make a real activation energy far lower, and a repulsive centre's field adds to it. Marcus's is (released − λ)²/4λ, for the mean relaxation energy λ, where the two are within twofold. A capture is inverted if it releases more than the final charge's relaxation energy. Light's energies are vertical ones, between the level and that band's edge. They're given where they lie in the gap and both charges keep the carrier on the defect, and don't show that it glows. A width is at half height, for a Gaussian. It takes one vibration along the line for all those in the cell, and so is narrower than they would give wherever soft and stiff ones both take part. A cross-section is for direct capture by many phonons alone, into one final structure, and is the coefficient over √(3kT/m), with the density-of-states mass. It leaves out capture through excited or hydrogen-like states, other vibrations, Auger capture and light, so a real one can be far larger. The carrier is taken to be in its band, though many oxides trap holes by themselves. A host's atom between the sites, with an empty site beside it, has sometimes just swung aside by about 1 Å, with its bonds whole. A small v is a vacancy.", "notes_with_values_in_HSE06_unless_they_name_another_method": ["Some of these results are doubtful; see the notes after them."], "band_gap_eV": {"HSE06": 7.82, "DD-r²SCAN": 10.58, "HISS": 8.97, "r²SCAN": 6.61}, "level_above_valence_band_eV": {"HSE06": 4.27, "DD-r²SCAN": 5.99, "HISS": 4.88, "r²SCAN": 3.54}, "distance_between_the_minima_u½Å": {"HSE06": 12.22, "DD-r²SCAN": 12.06, "HISS": 12.16, "r²SCAN": 12.49}, "longest_move_of_an_atom_Å": {"HSE06": 2.03, "DD-r²SCAN": 1.99, "HISS": 2.01, "r²SCAN": 2.08}, "part_of_each_relaxation_energy_from_ions_beyond_the_cell_eV": 0.33, "states": [{"charge": -1, "net_spin_μB": 1, "structure_in_HSE06": "One O lies between the sites, with 1 Si at 1.69 Å, 1 Sn at 2.03 Å and 1 O at 2.09 Å. One Sn lies on a 4-fold site of Si, with 5 O at 1.93 to 2.03 Å. One O lies between the sites, with 1 Si at 1.79 Å, 1 Sn at 2.01 Å and 1 O at 2.09 Å. A 2-fold site of O is empty, 1.04 Å from the O, 1.37 Å from the Sn and 1.17 Å from the O.", "relaxation_energy_eV": {"HSE06": 2.18, "DD-r²SCAN": 2.55, "HISS": 2.45, "r²SCAN": 1.89}, "phonon_energy_meV": {"HSE06": 40, "DD-r²SCAN": 41, "HISS": 41, "r²SCAN": 41}, "Huang_Rhys_factor": {"HSE06": 48.0, "DD-r²SCAN": 56.0, "HISS": 54.0, "r²SCAN": 41.0}}, {"charge": -2, "net_spin_μB": 0, "structure_in_HSE06": "One O lies between the sites, with 2 Si at 1.79 to 1.90 Å, 1 Sn at 2.03 Å and 1 O at 2.24 Å. One Sn lies 0.30 Å from a 4-fold site of Si, with 5 O at 1.94 to 2.03 Å. Those two atoms are 2.03 Å apart.", "relaxation_energy_eV": {"HSE06": 2.21, "DD-r²SCAN": 2.34, "HISS": 2.3, "r²SCAN": 2.06}, "phonon_energy_meV": {"HSE06": 50, "DD-r²SCAN": 51, "HISS": 51, "r²SCAN": 49}, "Huang_Rhys_factor": {"HSE06": 40.0, "DD-r²SCAN": 42.0, "HISS": 41.0, "r²SCAN": 38.0}}], "electron_capture": {"reaction": "Sn_Si–O_i(-1) + e⁻ → Sn_Si–O_i(-2)", "centre": "repulsive", "energy_released_eV": {"HSE06": 3.55, "DD-r²SCAN": 4.59, "HISS": 4.09, "r²SCAN": 3.07}, "barrier_on_the_curves_eV": {"HSE06": "not found, as the level stops moving", "DD-r²SCAN": "not found, as the level stops moving", "HISS": "not found, as the level stops moving"}, "Marcus's_barrier_eV": {"HSE06": 0.21, "DD-r²SCAN": 0.47, "HISS": 0.31, "r²SCAN": 0.15}, "emitted_light_eV": {"HSE06": 1.34, "DD-r²SCAN": 2.25, "HISS": 1.79, "r²SCAN": 1.01}, "absorbed_light_that_frees_the_carrier_eV": {"HSE06": 5.73, "DD-r²SCAN": 7.14, "HISS": 6.54, "r²SCAN": 4.95}, "no_cross_section": "No usable electron–phonon coupling was obtained."}, "hole_capture": {"reaction": "Sn_Si–O_i(-2) + h⁺ → Sn_Si–O_i(-1)", "centre": "attractive", "energy_released_eV": {"HSE06": 4.27, "DD-r²SCAN": 5.99, "HISS": 4.88, "r²SCAN": 3.54}, "barrier_rests_on_an_extended_curve_in": "HSE06, HISS and r²SCAN", "barrier_on_the_curves_eV": {"HSE06": "0.7 to 1.1, by where the extension begins", "DD-r²SCAN": "not found, as too few points count", "r²SCAN": "0.2 to 0.7, by where the extension begins"}, "Marcus's_barrier_eV": {"HSE06": 0.49, "DD-r²SCAN": 1.28, "HISS": 0.66, "r²SCAN": 0.31}, "emitted_light_eV": {"HSE06": 2.09, "DD-r²SCAN": 3.44, "HISS": 2.43, "r²SCAN": 1.65}, "absorbed_light_that_frees_the_carrier_eV": {"HSE06": 6.48, "DD-r²SCAN": 8.33, "HISS": 7.18, "r²SCAN": 5.59}, "no_cross_section": "No usable electron–phonon coupling was obtained."}, "agreement_between_methods": {"the_level_lies": {"in the gap's upper half": "HSE06, DD-r²SCAN, HISS and r²SCAN"}, "the_electron's_capture_is": {"inverted": "HSE06, DD-r²SCAN, HISS and r²SCAN"}, "the_hole's_capture_is": {"inverted": "HSE06, DD-r²SCAN, HISS and r²SCAN"}, "range_of_λ_among_the_hybrids_as_percent_of_its_mean": 11}, "atoms_in_HSE06": {"orbital_that_takes_the_carrier": "By Löwdin's projections at x = 0.5 and one k-point, which can make like atoms differ, it has 51% on O2 (mostly p) and 42% on O1 (mostly p), and 0% on the half of the atoms that is furthest from the defect.", "bonds_and_near_distances_that_change_most_Å_from_-1_to_-2": ["Si2–O1 3.925 → 1.895", "O1–O2 2.09 → 2.39", "O9–Si2 1.617 → 1.727", "Si1–O1 1.689 → 1.795", "Si1–O2 1.787 → 1.686", "Si2–O7 1.594 → 1.653", "Si1–O6 1.660 → 1.716"], "columns": "atom | place at x = 0, in Å from the defect's middle | move to x = 1, in Å | moments at x = 0 and 1, in μB | Bader charges likewise", "nearest_atoms": ["O1 | 0.14 0.82 0.81 | -0.68 -1.80 0.67 | 0.46 0.00 | -1.17 -1.55", "Sn1 | -1.09 -0.12 -0.51 | -0.05 -0.13 0.18 | 0.00 0.00 | 2.63 2.63", "O2 | 0.82 -0.75 -0.41 | -0.02 0.82 0.20 | 0.51 0.00 | -1.10 -1.47", "Si1 | 1.25 -0.37 1.28 | -0.06 -0.17 0.03 | 0.01 0.00 | 3.34 3.32", "O4 | -2.35 -0.82 0.78 | -0.59 0.03 -0.63 | 0.00 0.00 | -1.52 -1.52", "O6 | 2.85 -0.49 0.88 | -0.01 -0.09 -0.01 | 0.00 0.00 | -1.67 -1.66", "O7 | 0.63 -1.77 1.90 | 0.70 -0.15 0.37 | 0.00 0.00 | -1.67 -1.64", "Si2 | -0.31 -2.39 3.03 | 0.12 0.17 -0.17 | 0.00 0.00 | 3.35 3.34", "O8 | -1.26 -1.29 3.71 | 0.08 -0.03 0.11 | 0.00 0.00 | -1.68 -1.67", "O9 | 0.58 -3.05 4.21 | -0.15 -0.05 0.01 | 0.00 0.00 | -1.68 -1.67"]}, "curves_in_HSE06": {"columns": "x | Q in u½Å | the cell's energy in eV above its own minimum, of Sn_Si–O_i(-1) | of Sn_Si–O_i(-2). Brackets mark a point that the curve leaves out, as one charge's electrons are changing their state there or before it, and a dash one that wasn't obtained.", "points": ["-0.28 | -3.47 | 2.581 | 3.781", "-0.21 | -2.51 | 1.389 | 2.666", "-0.13 | -1.63 | 0.597 | 2.025", "-0.07 | -0.83 | 0.154 | 1.780", "0.00 | 0.00 | 0.000 | 1.876", "0.10 | 1.22 | 0.315 | 2.605", "0.20 | 2.44 | 1.133 | 3.796", "0.30 | 3.67 | 2.128 | 4.986", "0.40 | 4.89 | 2.886 | 5.643", "0.50 | 6.11 | 3.121 | 5.428", "0.60 | 7.33 | 2.845 | 4.386", "0.70 | 8.55 | 2.323 | 2.899", "0.80 | 9.78 | 1.881 | 1.442", "0.90 | 11.00 | 1.754 | 0.393", "1.00 | 12.22 | (1.849) | 0.000", "1.06 | 12.96 | (2.072) | 0.167", "1.11 | 13.62 | (2.562) | 0.619", "1.17 | 14.28 | (3.399) | 1.424", "1.22 | 14.94 | (4.613) | 2.629"]}, "host_crystal": {"primitive_cell_Å": ["4.9192 0.0000 0.0000", "-2.4596 4.2602 0.0000", "0.0000 0.0000 5.4160"], "supercell_matrix": [[-2, 1, 0], [-2, -3, 0], [2, 1, 2]], "nearest_image_Å": 13, "means_over_directions_in_r²SCAN": {"optical_permittivity": 2.4, "static_permittivity": 4.5, "mean_longitudinal_optical_phonon_meV": 124}, "masses_of_one_band_and_valley_in_HSE06": {"electron": {"density_of_states": 0.49, "harmonic_mean": 0.49}, "hole": {"density_of_states": 4.2, "harmonic_mean": 3.0}}}, "notes_on_the_results": {"notes_with_values_in_HSE06_unless_they_name_another_method": ["When the lowest Sn_Si–O_i(-2) was given a hole, it relaxed to a state 0.45 eV above the lowest Sn_Si–O_i(-1).", "In HSE06, DD-r²SCAN and HISS the level stops moving along the line before it reaches the conduction band. An excited state, which an extended curve may follow, or other motions could still take it there, so this doesn't show that electrons are captured slowly.", "In HSE06, DD-r²SCAN, HISS and r²SCAN the carrier changes its orbital on the defect between the minima. The curves keep to one orbital, so barriers beyond that change are less sure.", "In HSE06, DD-r²SCAN, HISS and r²SCAN a curve has a hump between the minima, so the straight line is a poor path, and its barriers, phonon energies and cross-sections may be far off.", "In r²SCAN the range of the hole's barrier includes an extension from a point at which two orbitals seem to mix, which tends to be too high.", "A level that involves a strongly relaxed state can depend on the cell. "]}, "run_times": ["HSE06 relaxation and search for lower electronic states in our DFT code, 4 runs (145 atoms): 18 to 26 s each on one H100.", "HSE06 in our DFT code: both charges' relaxations, the points of both curves, and the searches for lower electronic states (145 atoms): 175 s on one H100.", "HSE06 relaxation of the perfect supercell, and band edges in the primitive cell, in our DFT code (144 atoms): 15 s on one H200.", "HSE06 electron–phonon couplings with the band edges in our DFT code (145 atoms): 53 s on one H100.", "DD-r²SCAN in our DFT code: both charges' relaxations, the points of both curves, and the searches for lower electronic states (145 atoms): 325 s on one H100.", "DD-r²SCAN relaxation of the perfect supercell, and band edges in the primitive cell, in our DFT code (144 atoms): 14 s on one H200.", "HISS in our DFT code: both charges' relaxations, the points of both curves, and the searches for lower electronic states (145 atoms): 260 s on one H100.", "HISS relaxation of the perfect supercell, and band edges in the primitive cell, in our DFT code (144 atoms): 24 s on one H200.", "r²SCAN in our DFT code: both charges' relaxations, the points of both curves, and the searches for lower electronic states (145 atoms): 783 s on 32 vCPUs (AMD EPYC 9755).", "r²SCAN relaxation of the perfect supercell, and band edges in the primitive cell, in our DFT code (144 atoms): 10 s on 32 vCPUs (AMD EPYC)."]}